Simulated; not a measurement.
{"formula": "FeCoAlSi", "space_group": "F-43m", "property": "magnetic ground state among collinear orders", "method": {"name": "r²SCAN", "program": "dft", "known_error": "On metals of V to Ni other than oxides and halides in our tests, it told rightly whether a magnet has a net moment or is an antiferromagnet in 82 of 96, made strong magnets' net moments 14% too large on average, and gave moments to 13 of 22 that have no magnetic order. Its competing phases and elements may have used any of our builds. Put on one zero, their energies agreed within 0.13 meV per atom in nine of ten, but about one magnetic run in fifty ended in another state."}, "notes": ["The moments are spins alone, and a site's is that within a sphere whose radius is about 0.4 of its atom's shortest bond.", "r²SCAN puts the magnetic metals Cr, Fe and Co too low in energy beside many of their compounds, so one that has been made can seem unstable, most of all where that element is among its competing phases.", "Plain r²SCAN's moments in the antiferromagnetic metals that we tested were about right where the measured ones are large, but 1 to 2 μB too high where those are about 2 μB or less. Plain r²SCAN also gives moments, small or large, to many metals that have no magnetic order."], "caution": "Some of these results are doubtful; see the notes after them.", "values": {"magnetic_order": "antiferromagnetic", "kind_of_order_is_decided_in_this_method": true, "net_moment_μB_per_formula_unit": 0.0, "site_moments_μB": {"Fe": [0.64, -0.64], "Co": [0.21, -0.21]}, "list_of_orders": [{"order": "the ground state's order (spins opposed in 2/3 of the Fe–Fe pairs at 3.92 Å and none at 5.54 Å)", "energy_meV_per_magnetic_atom": -18.9}, {"order": "spins opposed in 2/3 of the Fe–Fe pairs at 3.92 Å and 1/3 at 5.54 Å", "energy_meV_per_magnetic_atom": -9.2}, {"order": "parallel spins (0.2 μB on Fe)", "energy_meV_per_magnetic_atom": 0}, {"order": "spins opposed in 1/3 of the Fe–Fe pairs at 3.92 Å and 1/3 at 5.54 Å (0.2 μB on Fe)", "energy_meV_per_magnetic_atom": 1.1}]}, "structure": {"cell": {"a": 5.549}, "sites": [["Fe", "4a", 0, 0, 0], ["Co", "4b", 0.5, 0.5, 0.5], ["Al", "4c", 0.25, 0.25, 0.25], ["Si", "4d", 0.75, 0.75, 0.75]], "relaxed_in": "r²SCAN", "starting_structure": "a calculated one from the Alexandria database"}, "ground_state": {"method": "r²SCAN", "program": "dft", "energy_above_hull_meV_per_atom": 20}, "notes_on_the_results": {"notes": ["By their coarse meshes of k-points, the list's energies can be several meV off.", "Spins are opposed in 2/3 of the Fe–Fe pairs at 3.92 Å and in none at 5.55 Å. The spins form alternating (100) layers, 2.8 Å apart.", "This is the lowest state found from nine collinear starts. The list's distances and energies, per Fe, are from rougher runs with fewer k-points, on the structure relaxed from parallel spins. With the two compared states relaxed and with the full k-points, this state lies 18.7 meV per Fe below parallel spins. The list leaves out the state without moments, which lies at +4.2.", "In its magnetic order, a distortion strains the crystal by up to 0.7%, which is averaged out in the structure that is given."]}}